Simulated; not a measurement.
{"formula": "Ag2FeSnSe4", "space_group": "Pmn2_1", "property": "surface energy and band edges", "of": {"face": "(1 1 0)", "termination": "Sn, with Se at 0.10 Å beneath it as cut"}, "method": {"name": "r²SCAN+rVV10 on a slab, with HSE06 for the band edges that are marked so", "program": "dft", "known_error": "Magnets with a gap are untested, and on ten faces of other crystals ionisation energies were on average 0.8 eV too low in r²SCAN and 0.4 eV off in HSE06, and up to 1.7 and 1.1 too low."}, "notes": ["Those differ slightly, which adds to the error of any difference between the runs, and can by itself fail a check.", "The slab was started in the crystal's magnetic order, and no other was tried at the face.", "The band edges are the crystal's own, and leave out the face's states in the gap.", "The moments are sizes, for each element's outermost atoms, however deep those lie. Each is within a sphere whose radius is about 0.4 of its atom's shortest bond, so a change in that bond at the face changes the value by that alone.", "The cut breaks 5.3 Ag–Se (2.64 to 2.65 Å) and 2.6 Sn–Se (2.58 Å) bonds per nm², for the two new faces together.", "The slab's atoms weren't shaken in DFT, so any distortion that orders the orbitals at the face may have been missed. In our tests with a U on six faces whose ions have a choice of orbitals, shaking lowered two surface energies, by 12 and 23%.", "The slab is bare and stoichiometric. A learned potential (PET-OMat) chose its cut and starting positions, from which r²SCAN+rVV10 relaxed it, with its middle held. A reconstruction may have been missed.", "The values leave out spin–orbit coupling.", "The remaining notes are on the crystal's structure and ground state.", "r²SCAN+rVV10 can choose the wrong magnetic order, or give one to a crystal that really has none."], "caution": "Some of these results are doubtful; see the notes after them.", "structure": {"cell": {"a": 8.157, "b": 7.322, "c": 6.925}, "sites": [["Ag", "4b", 0.2475, 0.1789, 0], ["Fe", "2a", 0, 0.3353, 0.4763], ["Sn", "2a", 0, 0.6601, 0.9833], ["Se", "2a", 0, 0.3426, 0.8276], ["Se", "2a", 0, 0.6421, 0.3548], ["Se", "4b", 0.2411, 0.1638, 0.3758]], "relaxed_in": "r²SCAN+rVV10", "starting_structure": "a calculated one from the Materials Cloud three-dimensional crystals database, as copied in the data set Massive Atomic Diversity", "slab": {"atoms": 96, "thickness_A": 16.3, "surface_cell": {"a": 6.92, "b": 21.92, "gamma": 90.0}}}, "values": {"surface_energy_J_per_m2": 0.44, "ionisation_energy_eV": 5.41, "electron_affinity_eV": 5.16, "ionisation_energy_hse06_eV": 6.01, "electron_affinity_hse06_eV": 5.05, "gap_at_face_eV": 0.12, "empty_surface_states_below_conduction_bottom_eV": 0.12, "tensile_surface_stress_averaged_over_directions_N_per_m": 0.6, "outer_atoms_move_out_from_slab_middle_A": {"Sn": 0.36}, "moment_within_spheres_of_topmost_atoms_μB": {"Fe": 3.54}, "their_moment_within_spheres_in_the_crystal_μB": {"Fe": 3.31}}, "ground_state": {"method": "r²SCAN+rVV10", "program": "dft", "energy_above_hull_meV_per_atom": 46, "magnetic_order": "antiferromagnetic"}, "notes_on_the_results": {"notes": ["Relaxing moves Ag atoms by up to 1.0 Å, so the values are of a face that has rearranged, and may no longer end as it was cut.", "Another cut of this face gives 0.37 J/m².", "The remaining notes are on the crystal's structure and ground state.", "Calculated moments can open a gap as narrow as this crystal's in one that is really a metal, as r²SCAN's do in TaSe₂, though a real gap may also be wider."]}, "run_times": {"this_property": ["The learned potential PET-OMat, first guess at the structure, which DFT may not use (32 atoms): 11 s on 4 vCPUs (AMD EPYC).", "The learned potential PET-OMat, screening and relaxations of candidate slabs, 3 runs (at most 96 atoms): from 48 s (1 face) to 4.3 min (10 faces) on 16 vCPUs, summing to 6.6 min.", "r²SCAN+rVV10 relaxation in a fixed cell, 8 runs (spin-polarised, cell with vacuum): from 91 s (32 atoms, 12 k-points, 6 steps) to 7.8 min (96 atoms, 8 k-points, 7 steps) on 16 vCPUs (AMD EPYC), summing to 41 min.", "r²SCAN+rVV10 relaxation in a fixed cell (96 atoms, 18 k-points, spin-polarised, cell with vacuum, 6 steps): 8.8 min on 32 vCPUs (AMD EPYC).", "r²SCAN+rVV10 single point, 12 runs (spin-polarised, cell with vacuum): from 30 s (32 atoms, 6 k-points) to 15 min (96 atoms, 32 k-points) on 16 vCPUs (AMD EPYC), summing to 53 min.", "r²SCAN+rVV10 single point, 2 runs (32 atoms, spin-polarised): 76 s (60 k-points) and 2.2 min (256 k-points) on 16 vCPUs (AMD EPYC).", "r²SCAN+rVV10 single point (32 atoms, 70 k-points, spin-polarised): 5.1 min on 4 vCPUs (Intel Xeon Platinum 8488C).", "r²SCAN+rVV10 single point with band energies, 5 runs (spin-polarised): from 17 s (32 atoms, 8 k-points, bands at 1 k-point) to 14 min (96 atoms, 10 k-points, bands at 10 k-points, cell with vacuum) on 16 vCPUs (AMD EPYC), summing to 30 min.", "HSE06 single point with band energies, 2 runs (32 atoms, 8 k-points, spin-polarised): 2.4 min (bands at 2 k-points) and 6.4 min (bands at 4 k-points) on 32 vCPUs (AMD EPYC).", "PBEsol+U single point, 2 runs (32 atoms, 4 k-points, spin-polarised): 19 to 40 s each on 4 vCPUs.", "PBEsol+U search for the lowest filling of the orbitals (32 atoms, 4 k-points, spin-polarised, light settings): 64 s on 16 vCPUs (AMD EPYC).", "HSE06 single point with band energies (32 atoms, 8 k-points, bands at 2 k-points, spin-polarised): 12 min on 32 vCPUs (AMD EPYC).", "HSE06 single point, 2 runs (spin-polarised, cell with vacuum): 4.4 min (32 atoms, 6 k-points) and 15 min (64 atoms, 3 k-points) on 16 vCPUs (AMD EPYC).", "HSE06 single point, 2 runs (64 atoms, spin-polarised, cell with vacuum): 9.6 min (3 k-points) and 23 min (6 k-points) on 32 vCPUs (Intel Xeon).", "Together these used 75 vCPU-hours.", "These runs were for 4 cuts of its faces together."]}}